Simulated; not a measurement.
{"formula": "Sc3OsAl3Si2", "space_group": "P-62m", "property": "optical response and colour of a metal", "method": {"name": "r²SCAN", "program": "dft", "known_error": "In our tests on 21 metals, its reflectance near 633 nm missed the measured one by 4 percentage points in the median, but by 19 to 28 in copper, TiN and AuAl₂, and in an earlier test by 38 in VN."}, "notes": ["The spectrum is that of independent particles, without local fields or spin–orbit coupling. The free electrons' damping isn't calculated, but taken as 0.1 eV. The transitions between bands are smeared by 0.1 eV, and their lifetimes, which would smooth peaks and dips, are left out.", "A reflectance is a flat surface's at normal incidence, and the colour is that of its mirror reflection in daylight. They and ε are means over polarisations. The film is free-standing and has that mean ε, and the sunlight is AM1.5G. The sphere is far smaller than the wavelength, and a value for a range is a mean over photon energy. The dip is the lowest clear local minimum from 390 to 750 nm, and its place is only rough.", "The lowest plasmon is taken as the first energy at which ε₁ rises through zero with an ε₂ under 2, or under 5 if that zero is sharp. The strongest peak of energy loss can lie far higher. Over 8 eV ε₁ often grazes zero, so the plasmon can be many eV wide, and another zero could have counted. Its energy hasn't been tested against measurement."], "structure": {"cell": {"a": 6.59, "c": 4.101}, "sites": [["Sc", "3f", 0.4242, 0, 0], ["Os", "1a", 0, 0, 0], ["Al", "3g", 0.7638, 0, 0.5], ["Si", "2d", "1/3", "2/3", 0.5]], "relaxed_in": "r²SCAN", "starting_structure": "a calculated one from the Alexandria database"}, "values": {"unscreened_plasma_energy_of_free_electrons_eV": 2.12, "least_unscreened_plasma_energy_over_polarisations_eV": 1.93, "polarisation_of_plasmon_and_onset": "along c", "lowest_plasmon_eV": 16.91, "interband_onset_eV": null, "reflectance_percent": {"450 nm": 56, "550 nm": 46, "633 nm": 50, "650 nm": 50}, "permittivity_at_633_nm": {"ε1": 12, "ε2": 22}, "dip_in_reflectance": {"wavelength_nm": 520, "reflectance_percent": 45}, "interband_ε2": {"0.5 eV": 20, "0.75 eV": 21, "1 eV": 21, "1.25 eV": 24, "1.5 eV": 18, "2 eV": 22, "3 eV": 19, "5 eV": 10}, "colour_CIELAB": {"L*": 75, "a*": 7, "b*": -6, "C*": 9}, "sunlight_absorbed_by_an_opaque_piece_percent": 50, "daylight_through_a_10_nm_film_percent": 23, "width_of_hyperbolic_range_eV": 0.0, "absorption_of_a_small_sphere_in_water_um2_per_um3": {"400 to 700 nm": 9.8, "700 to 1350 nm": 3.9}, "mean_interband_ε2_from_800_to_2500_nm": 21}, "ground_state": {"method": "r²SCAN", "program": "dft", "energy_above_hull_meV_per_atom": 0, "magnetic_order": "none"}, "notes_on_the_results": {"notes": ["The free electrons' plasma energy is 2.12 eV (1.9 across c and 2.5 along c). The plasmon is given for light polarised along c, where the crystal conducts best. That polarisation's ε₁ first rises through zero at 0.43 eV, but with an ε₂ of 31 that is too damped to count as a plasmon. The lowest zero that is sharp, or has little loss, is the plasmon at 16.91 eV.", "Up to 8 eV, the mean ε₂ of the transitions between bands has local peaks of 27 at 1.2 eV, 22 at 2.0 eV and 27 at 2.7 eV. For light polarised along c, the ε₂ of the transitions between bands is already over 1 at 0.3 eV, the lowest energy that is looked at, so no onset is given. A clear window, in which it stays under 1 just above the plasmon, is looked for only where the plasmon lies under 5 eV.", "At 633 nm, depending on the polarisation, it reflects 49% across c and 52% along c, a contrast of 2 points by the unrounded values.", "Between 0.5 and 5 eV, a small sphere of it in water absorbs with its most prominent peak at 2.24 eV, where its cross-section for each volume is 9.9 μm² per μm³ and ε is 5.8 + 19i for the polarisation that absorbs most. By 5 eV that cross-section has risen further, to 49. The sphere's plasmon needs ε₁ near −3.5 and a small ε₂.", "From 3.34 eV to 4.43 eV, ε₁ is negative for one polarisation and positive for another, and that is the widest of several such stretches. But to count as hyperbolic it has to be larger in size than ε₂ in both, and no such range is 0.05 eV wide. Within that stretch it comes nearest at 3.72 eV, where ε is −4.1 + 14i across c and 2.7 + 13i along c."]}, "run_times": {"this_property": ["r²SCAN single point with independent-particle optics (9 atoms, 539 k-points, 100 bands, k·p interpolation between the k-points): 32 s on 4 vCPUs (AMD EPYC)."]}}